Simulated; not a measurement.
{"formula": "Y2CuB2", "space_group": "Cmmm", "property": "plasma frequency and Fermi velocity", "method": {"name": "r²SCAN", "program": "The DFT code and BoltzTraP2 26.3.1", "known_error": "In our tests on 28 metals, its plasma frequencies missed the measured ones by 13% in the median and were mostly too high, most of all in the magnets Fe and FeSn, at 1.7 and 2.6 times the measured."}, "notes": ["BoltzTraP2 interpolated the bands from 429 irreducible k-points. The sums over the Fermi surface are at 300 K, without spin–orbit coupling. The plasma frequency is Drude's, unscreened. All electrons are taken to have one mean free path λ, which isn't calculated. Correlations that make electrons heavier are left out.", "These are the figures of the magnetic order that is given, and can change much with that order."], "caution": "The crystal's structure or ground state is in some doubt; see the notes after the results.", "values": {"plasma_frequency_eV": 4.98, "rms_fermi_velocity_1e5_m_per_s": 4.96, "resistivity_times_mean_free_path_1e-16_ohm_m2": 10.6, "lowest_plasma_frequency_eV": 3.95, "highest_plasma_frequency_eV": 6.18, "resistivity_times_mean_free_path_along_best_axis_1e-16_ohm_m2": 7.06, "resistivity_times_mean_free_path_along_worst_axis_1e-16_ohm_m2": 15.7, "spin_polarisation_of_current_percent": 3}, "structure": {"cell": {"a": 3.193, "b": 13.922, "c": 3.612}, "sites": [["Y", "4i", 0, 0.1312, 0], ["Cu", "2c", 0.5, 0, 0.5], ["B", "4j", 0, 0.2711, 0.5]], "relaxed_in": "r²SCAN", "starting_structure": "a calculated one from the Open Quantum Materials Database"}, "ground_state": {"method": "r²SCAN", "program": "dft", "energy_above_hull_meV_per_atom": 87, "magnetic_order": "ferromagnetic", "kind_of_order_is_decided_in_this_method": false}, "notes_on_the_results": {"notes": ["The plasma frequency is 6.18 eV along a, 4.56 along b and 3.95 along c, with a root mean square of 4.98.", "The resistivity times λ is 7.06 × 10⁻¹⁶ Ω m² along a, 12.7 along b and 15.7 along c, with a harmonic mean of 10.6.", "The mean plasma frequency is 3.58 eV for the majority spin and 3.46 eV for the minority spin, which add in squares. In these sums the two spins have 0.34 and 0.28 states per eV and atom, with root-mean-square velocities of 4.85 and 5.09 × 10⁵ m/s. With one relaxation time, the current's spin polarisation is 3%, in favour of the majority spin.", "The remaining notes are on the crystal's structure and ground state.", "The magnetic order is undecided, since the lowest states are too close to rank with confidence. DFT often gives a metal weak moments that the real one lacks, so this one's may not be real."]}, "run_times": {"this_property": ["r²SCAN single point with band energies, 3 runs (5 atoms, 1,188 k-points, spin-polarised): from 7 s (bands at 190 k-points) to 15 s (bands at 320 k-points) on 16 vCPUs (AMD EPYC), summing to 32 s.", "BoltzTraP2, band interpolation and Boltzmann transport, 2 runs (5 atoms): 12 s (6 bands, 190 irreducible k-points) and 12 s (7 bands, 429 irreducible k-points) on 4 vCPUs (Intel Xeon).", "Together these used 10 vCPU-minutes."]}}